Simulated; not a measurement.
{"material": "amorphous Al₇₃Si₂₇ oxynitride with 43% N", "family": "amorphous high-κ oxides", "design": {"base": "Al", "second": "Si", "second_percent": 27, "third": null, "third_percent": 0, "fourth": null, "fourth_percent": 0, "nitrogen": 43}, "nominal_atomic_percent": {"Al": 31.12, "N": 24.67, "O": 32.7, "Si": 11.51}, "method": "One cell of this glass, which learned potentials quenched from the melt and DFT then relaxed. One cell's values scatter about the glass's. Springs kept the hot anions from pairing. So fast a quench leaves more disorder than a real glass has, and the composition may really crystallise or unmix. VASP then calculated the cells in r²SCAN+rVV10 at one k-point, without spin. A cell counts as relaxed if no force is over 0.15 eV/Å. A learned potential proposes how the ions follow a strain or a field, and directions in which it slides are pinned. That can leave one cell's modulus a fifth too high. The moduli are Voigt's averages, an upper bound. Neighbours are counted within 1.32 times the cation's usual distance to its three nearest anions, and their means are over the cations. The mean bond length averages each kind of bond's median. The formation energy is from the elements' crystals and molecules, whose runs had their own cutoff and k-meshes, with no correction. The electrons' responses are plain r²SCAN's. The spectrum is of independent electrons on a finer mesh, with the empty bands raised by HSE06's shift. Tauc's line is fitted where α is 30,000 to 200,000 per cm, and no gap is given where it ends well below the cells' lowest transitions. The index is at 633 nm, from ε∞ in a finite field, with that spectrum's dispersion.", "check_against_measurements": {"summary": "Against measurements on dense films and bulk glasses of oxides and oxynitrides, this method's mean error, and its root-mean-square error in a change, were: density 1% low and 5% (45 cases); Young's modulus 18% low and 21% (29 cases); index 1% high and 3% (34 cases); dielectric constant κ 3% low and 37% (76 cases); Tauc gap 13% low and 23% (31 cases, and 1 with no value). Over amorphous materials of all sorts, they were 1% high and 2% for 50 bond lengths, and 1% high and 13% for 53 coordination numbers. No formation energy or thermal conductivity was compared.", "properties": {"density": {"bar": "met", "least_change_taken_as_resolved": "12%"}, "Young's modulus": {"bar": "missed, with an error in a change of 21% (23% among films), against a bar of 11% and 64% for predicting no change", "least_change_taken_as_resolved": "26%"}, "refractive index": {"bar": "missed, with an error in a change of 4.1% among films, against a bar of 3.5% and 19% for predicting no change", "least_change_taken_as_resolved": "7%"}, "dielectric constant κ": {"bar": "missed, with an error in a change of 37% (45% among films), against a bar of 15% and 90% for predicting no change", "least_change_taken_as_resolved": "57%"}, "Tauc gap": {"bar": "missed, with an error in a change of 23%, against a bar of 9% and 39% for predicting no change", "least_change_taken_as_resolved": "26%"}, "mean bond length": {"bar": "missed, with an error in a change of 2.7% among films, against a bar of 2% and 22% for predicting no change", "least_change_taken_as_resolved": "4%"}, "mean coordination number": {"bar": "missed, with an error in a change of 13% (15% among films), against a bar of 10% and 69% for predicting no change", "least_change_taken_as_resolved": "17%"}}}, "atoms_in_the_cell": {"Al": 31, "N": 25, "O": 33, "Si": 12}, "density_g_per_cm3": 3.071, "youngs_modulus_gpa": 190.996, "mean_coordination": 4.326, "mean_bond_length_angstrom": 1.816, "formation_energy_ev_per_atom": -2.274, "static_dielectric_constant": 8.407, "refractive_index": 1.835, "tauc_gap_ev": 4.98, "bulk_modulus_gpa": 141.665, "shear_modulus_gpa": 74.883, "electronic_dielectric_constant": 3.293, "hse06_gap_between_levels_at_gamma_ev": 3.826, "failures": [], "structure_from_the_learned_potential": {"cubic_cell_side_angstrom": 10.356, "positions_angstrom": {"Al": [[9.651, 2.07, 0.117], [7.833, 5.046, 8.861], [2.01, 3.483, 6.028], [10.148, 5.39, 4.919], [6.043, 4.902, 3.792], [7.072, 1.193, 4.999], [3.206, 9.156, 8.151], [4.777, 6.116, 1.371], [6.633, 7.777, 3.592], [1.43, 8.167, 4.493], [7.218, 8.033, 0.58], [2.536, 0.775, 6.134], [9.527, 9.857, 10.147], [2.114, 0.757, 9.635], [8.442, 9.007, 5.522], [4.685, 3.036, 10.071], [5.047, 4.881, 7.216], [8.428, 10.178, 2.699], [2.132, 3.765, 0.204], [3.414, 4.108, 2.645], [8.786, 2.534, 3.192], [6.467, 0.56, 9.864], [9.771, 6.625, 10.226], [3.644, 5.565, 4.928], [9.675, 7.789, 2.668], [10.194, 1.177, 4.962], [7.989, 3.278, 6.492], [0.863, 0.249, 2.16], [4.607, 2.787, 4.904], [2.101, 6.717, 6.658], [5.748, 1.822, 2.43]], "N": [[5.662, 0.851, 8.234], [1.787, 0.033, 7.711], [8.281, 8.645, 3.723], [8.325, 7.557, 6.645], [3.796, 7.244, 0.376], [6.838, 6.311, 4.586], [7.301, 1.291, 3.125], [2.841, 9.829, 4.744], [3.046, 7.252, 5.007], [7.045, 10.069, 5.94], [9.677, 9.065, 8.514], [0.91, 8.069, 6.293], [9.261, 3.244, 1.485], [9.459, 5.801, 1.572], [6.28, 2.523, 5.976], [0.531, 0.625, 0.329], [2.043, 5.156, 9.381], [8.762, 8.917, 1.206], [5.142, 3.561, 8.419], [4.525, 9.057, 6.849], [8.032, 7.028, 9.563], [1.752, 4.22, 1.903], [3.685, 2.193, 6.415], [9.876, 0.95, 3.182], [3.372, 9.819, 9.825]], "O": [[2.585, 7.48, 8.301], [0.972, 7.388, 0.075], [2.373, 1.048, 2.51], [8.665, 4.924, 5.888], [9.853, 10.149, 5.998], [3.931, 9.393, 2.146], [8.263, 0.905, 10.106], [1.274, 5.248, 5.805], [0.918, 3.447, 7.405], [4.396, 5.656, 3.087], [5.664, 1.815, 0.649], [0.506, 3.195, 9.823], [9.762, 5.391, 8.866], [1.332, 1.896, 5.395], [10.027, 4.061, 3.722], [3.46, 5.458, 6.808], [5.086, 3.33, 3.155], [0.815, 8.899, 2.876], [4.667, 1.109, 3.712], [6.318, 7.057, 1.829], [7.197, 4.664, 0.149], [5.138, 4.596, 5.355], [7.387, 4.244, 2.824], [3.012, 2.319, 10.034], [0.13, 6.811, 3.954], [8.736, 2.224, 5.209], [4.25, 4.359, 0.9], [2.983, 3.891, 4.43], [8.193, 3.445, 8.178], [5.901, 9.316, 0.409], [6.689, 5.608, 7.388], [6.922, 9.059, 8.423], [5.282, 8.646, 4.203]], "Si": [[2.359, 6.792, 9.798], [4.063, 8.627, 5.24], [8.151, 4.594, 1.425], [5.185, 2.221, 7.372], [6.023, 9.839, 7.243], [7.556, 6.208, 6.06], [0.433, 9.36, 7.228], [8.276, 8.116, 8.237], [0.685, 4.366, 8.667], [0.131, 4.404, 2.16], [3.433, 0.116, 3.267], [4.185, 8.95, 0.601]]}}, "structure_relaxed_by_dft": {"cubic_cell_side_angstrom": 10.352, "positions_angstrom": {"Al": [[9.643, 2.077, 0.102], [7.838, 5.043, 8.862], [2.003, 3.471, 6.02], [10.156, 5.378, 4.923], [6.036, 4.897, 3.798], [7.068, 1.197, 4.997], [3.207, 9.161, 8.147], [4.774, 6.109, 1.379], [6.631, 7.775, 3.596], [1.422, 8.163, 4.48], [7.212, 8.026, 0.582], [2.527, 0.778, 6.131], [9.522, 9.856, 10.148], [2.115, 0.761, 9.632], [8.44, 9.001, 5.528], [4.688, 3.035, 10.068], [5.055, 4.89, 7.217], [8.42, 10.172, 2.698], [2.151, 3.779, 0.2], [3.403, 4.102, 2.651], [8.785, 2.534, 3.195], [6.463, 0.555, 9.861], [9.773, 6.616, 10.218], [3.646, 5.565, 4.932], [9.668, 7.783, 2.664], [10.186, 1.175, 4.956], [7.99, 3.269, 6.497], [0.86, 0.253, 2.153], [4.599, 2.783, 4.898], [2.108, 6.723, 6.656], [5.744, 1.823, 2.424]], "N": [[5.652, 0.844, 8.23], [1.786, 0.039, 7.714], [8.282, 8.636, 3.727], [8.333, 7.55, 6.648], [3.803, 7.235, 0.365], [6.825, 6.312, 4.595], [7.299, 1.291, 3.125], [2.837, 9.832, 4.744], [3.041, 7.253, 4.985], [7.045, 10.067, 5.943], [9.674, 9.063, 8.512], [0.909, 8.068, 6.283], [9.255, 3.244, 1.488], [9.453, 5.8, 1.572], [6.28, 2.52, 5.985], [0.529, 0.631, 0.322], [2.049, 5.159, 9.357], [8.756, 8.914, 1.21], [5.143, 3.562, 8.417], [4.525, 9.042, 6.842], [8.029, 7.016, 9.562], [1.749, 4.232, 1.898], [3.677, 2.198, 6.417], [9.867, 0.946, 3.178], [3.372, 9.82, 9.82]], "O": [[2.574, 7.497, 8.293], [0.973, 7.38, 0.074], [2.368, 1.052, 2.509], [8.67, 4.915, 5.885], [9.848, 10.145, 5.994], [3.918, 9.387, 2.141], [8.257, 0.906, 10.102], [1.283, 5.243, 5.821], [0.922, 3.425, 7.405], [4.392, 5.65, 3.089], [5.654, 1.806, 0.646], [0.506, 3.212, 9.83], [9.761, 5.397, 8.845], [1.327, 1.892, 5.381], [10.028, 4.049, 3.728], [3.486, 5.502, 6.81], [5.077, 3.327, 3.153], [0.813, 8.898, 2.869], [4.665, 1.108, 3.712], [6.316, 7.049, 1.835], [7.185, 4.655, 0.151], [5.133, 4.583, 5.356], [7.377, 4.241, 2.831], [3.013, 2.319, 10.032], [0.128, 6.797, 3.949], [8.731, 2.221, 5.205], [4.231, 4.36, 0.895], [2.975, 3.89, 4.435], [8.215, 3.434, 8.186], [5.896, 9.313, 0.417], [6.701, 5.6, 7.391], [6.92, 9.053, 8.426], [5.276, 8.651, 4.189]], "Si": [[2.363, 6.791, 9.787], [4.054, 8.623, 5.228], [8.143, 4.592, 1.429], [5.18, 2.221, 7.375], [6.021, 9.83, 7.24], [7.564, 6.202, 6.056], [0.434, 9.354, 7.224], [8.274, 8.107, 8.24], [0.688, 4.366, 8.656], [0.129, 4.408, 2.162], [3.431, 0.115, 3.264], [4.181, 8.945, 0.595]]}}, "run_times": ["melt and quench on the learned potential PET-MAD-S 1.6 (with VASP's single points, to correct its pressure), 6 runs (96 to 103 atoms): 4,685 to 7,914 s each on 4 vCPUs (AMD EPYC).", "r²SCAN+rVV10 relaxation in VASP, 6 runs (96 to 103 atoms): 225 to 632 s each on 16 vCPUs (AMD EPYC, Intel Xeon).", "r²SCAN response to a field in VASP, 4 runs (96 to 103 atoms): 634 to 928 s each on 16 vCPUs (AMD EPYC).", "r²SCAN+rVV10 force constants in VASP, 4 runs (96 to 103 atoms): 431 to 556 s each on 16 vCPUs (AMD EPYC, Intel Xeon).", "r²SCAN+rVV10 elastic constants in VASP, 6 runs (96 to 103 atoms): 706 to 841 s each on 16 vCPUs (AMD EPYC, Intel Xeon).", "HSE06 levels in VASP, 4 runs (96 to 103 atoms): 75 to 120 s each on 16 vCPUs (AMD EPYC).", "r²SCAN optical spectrum in VASP, 4 runs (96 to 103 atoms): 379 to 617 s each on 16 vCPUs (AMD EPYC, Intel Xeon)."]}